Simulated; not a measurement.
{"material": "amorphous Ta₅₅La₂₅Ti₂₀ oxide", "family": "optical oxide films and glasses", "design": {"base": "Ta", "second": "Ti", "second_percent": 20, "third": "La", "third_percent": 25, "fourth": null, "fourth_percent": 0}, "nominal_atomic_percent": {"La": 7.94, "O": 68.25, "Ta": 17.46, "Ti": 6.35}, "method": "One cell of this glass, which learned potentials quenched from the melt and DFT then relaxed. One cell's values scatter about the glass's. Springs kept the hot anions from pairing. So fast a quench leaves more disorder than a real glass has, and the composition may really crystallise or unmix. VASP then calculated the cells in r²SCAN+rVV10 at one k-point, without spin. A cell counts as relaxed if no force is over 0.15 eV/Å. A learned potential proposes how the ions follow a strain or a field, and directions in which it slides are pinned. That can leave one cell's modulus a fifth too high. The moduli are Voigt's averages, an upper bound. Neighbours are counted within 1.32 times the cation's usual distance to its three nearest anions, and their means are over the cations. The mean bond length averages each kind of bond's median. The formation energy is from the elements' crystals and molecules, whose runs had their own cutoff and k-meshes, with no correction. The electrons' responses are plain r²SCAN's. The spectrum is of independent electrons on a finer mesh, with the empty bands raised by HSE06's shift. Tauc's line is fitted where α is 30,000 to 200,000 per cm, and no gap is given where it ends well below the cells' lowest transitions. The index is at 633 nm, from ε∞ in a finite field, with that spectrum's dispersion.", "check_against_measurements": {"summary": "Against measurements on dense films and bulk glasses of oxides and oxynitrides, this method's mean error, and its root-mean-square error in a change, were: density 1% low and 5% (45 cases); Young's modulus 18% low and 21% (29 cases); index 1% high and 3% (34 cases); dielectric constant κ 3% low and 37% (76 cases); Tauc gap 13% low and 23% (31 cases, and 1 with no value). Over amorphous materials of all sorts, they were 1% high and 2% for 50 bond lengths, and 1% high and 13% for 53 coordination numbers. No formation energy or thermal conductivity was compared.", "properties": {"density": {"bar": "met", "least_change_taken_as_resolved": "12%"}, "Young's modulus": {"bar": "missed, with an error in a change of 21% (23% among films), against a bar of 11% and 64% for predicting no change", "least_change_taken_as_resolved": "26%"}, "refractive index": {"bar": "missed, with an error in a change of 4.1% among films, against a bar of 3.5% and 19% for predicting no change", "least_change_taken_as_resolved": "7%"}, "dielectric constant κ": {"bar": "missed, with an error in a change of 37% (45% among films), against a bar of 15% and 90% for predicting no change", "least_change_taken_as_resolved": "57%"}, "Tauc gap": {"bar": "missed, with an error in a change of 23%, against a bar of 9% and 39% for predicting no change", "least_change_taken_as_resolved": "26%"}, "mean bond length": {"bar": "missed, with an error in a change of 2.7% among films, against a bar of 2% and 22% for predicting no change", "least_change_taken_as_resolved": "4%"}, "mean coordination number": {"bar": "missed, with an error in a change of 13% (15% among films), against a bar of 10% and 69% for predicting no change", "least_change_taken_as_resolved": "17%"}}}, "atoms_in_the_cell": {"La": 9, "O": 68, "Ta": 17, "Ti": 6}, "density_g_per_cm3": 6.768, "youngs_modulus_gpa": 88.719, "mean_coordination": 6.25, "mean_bond_length_angstrom": 2.169, "formation_energy_ev_per_atom": -3.309, "bulk_modulus_gpa": 73.528, "shear_modulus_gpa": 34.151, "failures": [], "structure_from_the_learned_potential": {"cubic_cell_side_angstrom": 11.295, "positions_angstrom": {"La": [[2.999, 4.511, 3.035], [8.75, 11.114, 9.87], [2.386, 3.883, 10.863], [7.367, 2.753, 8.087], [0.021, 9.499, 2.477], [8.774, 7.621, 11.258], [1.778, 0.203, 7.597], [1.93, 7.361, 5.558], [6.746, 4.863, 4.582]], "O": [[2.377, 10.654, 2.214], [4.137, 0.677, 3.207], [7.959, 3.264, 3.257], [7.911, 5.746, 1.939], [5.256, 1.462, 8.225], [0.084, 2.762, 11.08], [4.028, 8.36, 10.597], [2.245, 0.439, 11.144], [4.192, 5.748, 0.13], [0.244, 1.22, 6.229], [10.306, 9.69, 11.197], [10.425, 10.513, 4.392], [10.386, 7.012, 9.769], [8.965, 9.304, 6.748], [11.066, 3.919, 5.662], [6.112, 6.755, 7.57], [10.778, 7.759, 4.584], [3.926, 2.547, 1.127], [0.118, 6.266, 7.087], [9.36, 2.115, 9.254], [1.423, 8.792, 0.523], [2.005, 7.092, 9.718], [5.132, 5.657, 2.791], [2.449, 2.23, 9.057], [4.798, 3.255, 4.247], [9.305, 5.593, 4.488], [1.81, 9.7, 9.293], [0.763, 9.357, 6.673], [2.15, 2.514, 4.403], [8.656, 6.688, 6.788], [2.995, 11.103, 5.328], [7.499, 10.085, 0.552], [9.141, 2.08, 1.234], [4.177, 10.209, 8.134], [3.35, 4.797, 8.441], [3.871, 5.701, 5.531], [5.498, 0.739, 5.669], [0.565, 4.612, 9.425], [7.892, 11.108, 3.137], [10.448, 1.866, 3.458], [3.425, 7.585, 2.15], [5.452, 4.057, 7.207], [6.546, 7.18, 4.412], [6.701, 1.481, 1.869], [8.236, 3.89, 6.181], [4.06, 8.417, 4.587], [10.317, 7.325, 1.962], [3.428, 7.461, 7.555], [4.852, 3.19, 10.05], [10.372, 4.364, 2.172], [9.083, 4.502, 11.071], [0.086, 0.336, 1.197], [7.43, 0.251, 7.885], [1.565, 2.825, 1.917], [9.475, 4.538, 8.277], [6.198, 7.629, 1.472], [7.017, 1.546, 10.38], [11.189, 0.098, 9.375], [6.323, 9.331, 6.696], [1.111, 5.786, 3.792], [6.556, 3.895, 0.85], [4.991, 0.259, 0.596], [7.898, 8.691, 9.181], [1.753, 5.73, 0.941], [6.959, 6.25, 10.558], [5.258, 9.671, 2.82], [1.696, 9.101, 4.024], [3.29, 2.114, 6.627]], "Ta": [[3.319, 10.063, 3.808], [7.563, 8.106, 7.473], [3.961, 1.717, 4.821], [0.739, 10.472, 10.734], [10.49, 9.252, 5.684], [9.72, 5.119, 6.439], [4.491, 5.828, 7.268], [3.968, 2.893, 8.23], [5.966, 5.859, 0.716], [5.248, 7.606, 3.196], [11.183, 2.138, 1.593], [10.178, 3.676, 9.84], [2.657, 7.323, 0.439], [6.479, 10.823, 1.854], [5.723, 11.058, 7.259], [10.631, 5.982, 3.216], [5.74, 2.257, 0.201]], "Ti": [[3.313, 8.675, 9.024], [0.47, 6.4, 8.929], [0.342, 2.356, 4.957], [3.304, 0.733, 1.274], [8.511, 4.164, 1.567], [8.464, 1.58, 2.848]]}}, "structure_relaxed_by_dft": {"cubic_cell_side_angstrom": 11.184, "positions_angstrom": {"La": [[2.995, 4.663, 2.998], [8.722, 10.889, 9.459], [2.354, 3.977, 10.76], [7.197, 2.804, 8.12], [10.578, 9.559, 2.687], [8.599, 7.54, 11.146], [1.743, 0.131, 7.602], [1.898, 7.424, 5.375], [6.628, 4.703, 4.541]], "O": [[3.172, 9.993, 1.696], [3.597, 0.783, 3.013], [7.944, 3.172, 3.258], [7.876, 5.69, 1.906], [5.061, 1.332, 8.155], [0.079, 2.724, 10.954], [3.976, 8.269, 10.631], [2.261, 0.317, 10.853], [4.085, 5.59, 0.322], [0.232, 1.144, 6.197], [10.095, 9.754, 0.089], [9.793, 10.099, 4.836], [10.347, 7.215, 9.643], [8.99, 9.383, 7.435], [10.896, 3.895, 5.88], [6.145, 6.554, 7.391], [10.7, 7.638, 4.5], [3.943, 2.368, 0.78], [0.152, 6.395, 7.001], [9.388, 2.161, 8.867], [1.244, 8.671, 0.65], [2.062, 6.926, 9.78], [5.218, 5.59, 2.807], [2.431, 2.27, 9.049], [4.663, 3.191, 4.111], [9.207, 5.49, 4.443], [1.74, 9.446, 9.254], [0.704, 9.186, 6.61], [1.953, 2.613, 4.381], [8.834, 7.09, 6.471], [2.903, 11.037, 5.239], [7.483, 9.783, 0.296], [9.156, 2.036, 1.229], [4.127, 10.025, 8.018], [3.345, 4.785, 8.37], [3.774, 5.717, 5.369], [5.345, 0.777, 5.469], [0.565, 4.659, 9.288], [8.23, 10.777, 2.725], [10.408, 1.742, 3.456], [3.355, 7.29, 2.38], [5.308, 3.97, 6.952], [6.482, 7.097, 4.485], [6.7, 1.333, 1.885], [8.087, 4.063, 6.272], [4.007, 8.495, 4.564], [10.103, 7.337, 1.939], [3.368, 7.371, 7.491], [5.148, 3.237, 9.772], [10.324, 4.291, 2.186], [8.985, 4.366, 10.947], [0.387, 0.333, 1.353], [7.303, 0.398, 7.586], [1.645, 3.01, 1.82], [9.328, 4.831, 8.297], [6.142, 7.562, 1.475], [7.146, 1.492, 10.236], [11.091, 11.169, 9.282], [6.33, 9.268, 6.526], [1.081, 5.707, 3.838], [6.524, 3.788, 0.94], [5.172, 0.173, 0.407], [7.405, 8.499, 9.202], [1.591, 5.773, 1.015], [6.837, 6.075, 10.454], [5.486, 9.61, 2.901], [1.535, 9.29, 3.71], [3.145, 2.145, 6.556]], "Ta": [[3.237, 9.996, 3.63], [7.407, 8.058, 7.443], [3.703, 1.724, 4.73], [0.692, 10.297, 10.758], [10.162, 8.797, 6.03], [9.628, 5.193, 6.415], [4.421, 5.78, 7.116], [3.911, 2.881, 8.135], [5.908, 5.732, 0.783], [5.25, 7.573, 3.233], [0.022, 2.181, 1.61], [10.114, 3.665, 9.658], [2.575, 7.325, 0.594], [6.588, 10.562, 1.657], [5.603, 10.998, 7.058], [10.518, 6.008, 3.201], [5.781, 2.197, 0.125]], "Ti": [[3.307, 8.564, 9.011], [0.509, 6.474, 8.856], [0.238, 2.362, 5.012], [3.415, 0.488, 1.016], [8.498, 4.092, 1.575], [8.446, 1.488, 2.778]]}}, "run_times": ["melt and quench on the learned potential PET-MAD-S 1.6 (with VASP's single points, to correct its pressure), 6 runs (100 to 104 atoms): 5,820 to 10,568 s each on 4 vCPUs (AMD EPYC, Intel Xeon).", "r²SCAN+rVV10 relaxation in VASP, 6 runs (100 to 104 atoms): 832 to 3,554 s each on 16 vCPUs (AMD EPYC, Intel Xeon).", "r²SCAN response to a field in VASP, 4 runs (101 to 104 atoms): 2,796 to 4,347 s each on 16 vCPUs (AMD EPYC, Intel Xeon).", "r²SCAN response to a field in VASP (again, by damped steps, as the Born charges had missed their sum rule) (101 atoms): 3,078 s on 16 vCPUs (Intel Xeon).", "r²SCAN+rVV10 force constants in VASP, 4 runs (101 to 104 atoms): 1,143 to 2,572 s each on 16 vCPUs (AMD EPYC, Intel Xeon).", "r²SCAN+rVV10 elastic constants in VASP, 6 runs (100 to 104 atoms): 1,655 to 3,079 s each on 16 vCPUs (AMD EPYC).", "HSE06 levels in VASP, 4 runs (101 to 104 atoms): 238 to 587 s each on 16 vCPUs (AMD EPYC, Intel Xeon).", "r²SCAN optical spectrum in VASP, 4 runs (101 to 104 atoms): 1,203 to 1,486 s each on 16 vCPUs (AMD EPYC, Intel Xeon)."]}